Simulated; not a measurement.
{"formula": "Co2As2O5", "space_group": "P-1", "property": "infrared spectrum", "method": {"name": "r²SCAN+U (U = 2.3 eV on Co), from the harmonic vibrations at Γ and the Born charges, with those charges from Berry phases, and with the electronic permittivity in HSE06", "program": "dft", "known_error": "In our tests of r²SCAN on 200 measured infrared and Raman lines of 41 crystals, half of the frequencies were within 1.6% and nine in ten within 7%, soft ones worst, but no intensity was compared with a measurement; none of those tests was on a magnet."}, "notes": ["In our tests HSE06's electronic permittivity was 5% below the measured one in MnO, and 7 to 25% below PBEsol+U's in four oxides.", "By symmetry, the optical modes are 54Ag, seen in Raman spectra alone; and 51Au, seen in infrared spectra alone.", "Only a few kinds of bond are examined in naming a mode's motion, so it may also stretch others.", "The lines are at their harmonic, transverse frequencies. Stability away from Γ wasn't calculated. Intensities are areas, averaged over directions and for a mole of the formula as it's written. A relative one has the largest as 100, and is null where symmetry forbids the line. Only the main shares of the kinetic energy are given.", "The remaining notes are on the crystal's structure and ground state.", "In our tests on oxides, the gap in r²SCAN with a U missed measured ones by 0.5 eV on average, and was about as often too wide as too narrow.", "r²SCAN+U can choose the wrong magnetic order, or give one to a crystal that really has none."], "caution": "The crystal's structure or ground state is in some doubt; see the notes after the results.", "structure": {"cell": {"a": 6.265, "b": 9.307, "c": 9.311, "alpha": 65.97, "beta": 78.62, "gamma": 81.98}, "sites": [["Co", "2i", 0.1023, 0.1567, 0.4135], ["Co", "2i", 0.1755, 0.5428, 0.734], ["Co", "2i", 0.3584, 0.3681, 0.0579], ["Co", "2i", 0.4021, 0.8458, 0.6089], ["As", "2i", 0.1131, 0.7476, 0.9642], ["As", "2i", 0.2373, 0.1696, 0.7208], ["As", "2i", 0.2732, 0.9874, 0.2251], ["As", "2i", 0.2851, 0.4908, 0.3906], ["O", "2i", 0.0887, 0.3873, 0.3678], ["O", "2i", 0.1161, 0.7574, 0.7667], ["O", "2i", 0.1267, 0.358, 0.9433], ["O", "2i", 0.1901, 0.9067, 0.4366], ["O", "2i", 0.2749, 0.3781, 0.6086], ["O", "2i", 0.3218, 0.5941, 0.0252], ["O", "2i", 0.3225, 0.0916, 0.571], ["O", "2i", 0.3749, 0.156, 0.2351], ["O", "2i", 0.4778, 0.6106, 0.6671], ["O", "2i", 0.4827, 0.1259, 0.8047]], "relaxed_in": "r²SCAN+U (U = 2.3 eV on Co)", "starting_structure": "a calculated one from the Materials Project"}, "values": {"infrared_active_lines": 51, "strongest_line_cm-1": 558, "its_intensity_km_per_mol": 897, "total_intensity_km_per_mol": 5395, "highest_polar_longitudinal_frequency_cm-1": 818, "lines": [{"frequency_cm-1": 59, "symmetry": "Ag", "relative_intensity": null, "raman_active": true, "kinetic_energy": "As 60%, O 29%"}, {"frequency_cm-1": 64, "symmetry": "Au", "relative_intensity": 0, "raman_active": false, "kinetic_energy": "Co 52%, As 27%, O 22%"}, {"frequency_cm-1": 67, "symmetry": "Ag", "relative_intensity": null, "raman_active": true, "kinetic_energy": "As 59%, O 26%"}, {"frequency_cm-1": 74, "symmetry": "Au", "relative_intensity": 0, "raman_active": false, "kinetic_energy": "As 50%, O 29%, Co 21%"}, {"frequency_cm-1": 79, "symmetry": "Ag", "relative_intensity": null, "raman_active": true, "kinetic_energy": "O 48%, As 29%, Co 24%"}, {"frequency_cm-1": 83, "symmetry": "Au", "relative_intensity": 0, "raman_active": false, "kinetic_energy": "Co 43%, As 36%, O 21%"}, {"frequency_cm-1": 85, "symmetry": "Ag", "relative_intensity": null, "raman_active": true, "kinetic_energy": "Co 70%, O 19%"}, {"frequency_cm-1": 97, "symmetry": "Au", "relative_intensity": 0, "raman_active": false, "kinetic_energy": "As 47%, Co 28%, O 24%"}, {"frequency_cm-1": 98, "symmetry": "Ag", "relative_intensity": null, "raman_active": true, "kinetic_energy": "As 48%, Co 32%, O 20%"}, {"frequency_cm-1": 108, "symmetry": "Ag", "relative_intensity": null, "raman_active": true, "kinetic_energy": "As 44%, Co 38%, O 18%"}, {"frequency_cm-1": 111, "symmetry": "Au", "relative_intensity": 0, "raman_active": false, "kinetic_energy": "As 45%, Co 30%, O 25%"}, {"frequency_cm-1": 114, "symmetry": "Ag", "relative_intensity": null, "raman_active": true, "kinetic_energy": "Co 48%, O 26%, As 26%"}, {"frequency_cm-1": 121, "symmetry": "Ag", "relative_intensity": null, "raman_active": true, "kinetic_energy": "As 52%, Co 29%, O 20%"}, {"frequency_cm-1": 123, "symmetry": "Au", "relative_intensity": 0, "raman_active": false, "kinetic_energy": "Co 48%, As 30%, O 22%"}, {"frequency_cm-1": 124, "symmetry": "Au", "relative_intensity": 0, "raman_active": false, "kinetic_energy": "As 42%, Co 34%, O 23%"}, {"frequency_cm-1": 127, "symmetry": "Ag", "relative_intensity": null, "raman_active": true, "kinetic_energy": "As 53%, Co 28%, O 19%"}, {"frequency_cm-1": 132, "symmetry": "Au", "relative_intensity": 0, "raman_active": false, "kinetic_energy": "O 43%, As 29%, Co 29%"}, {"frequency_cm-1": 137, "symmetry": "Ag", "relative_intensity": null, "raman_active": true, "kinetic_energy": "As 41%, Co 37%, O 22%"}, {"frequency_cm-1": 142, "symmetry": "Au", "relative_intensity": 0, "raman_active": false, "kinetic_energy": "Co 60%, As 22%, O 18%"}, {"frequency_cm-1": 143, "symmetry": "Ag", "relative_intensity": null, "raman_active": true, "kinetic_energy": "O 36%, As 33%, Co 31%"}, {"frequency_cm-1": 147, "symmetry": "Ag", "relative_intensity": null, "raman_active": true, "kinetic_energy": "Co 58%, As 28%"}, {"frequency_cm-1": 153, "symmetry": "Au", "relative_intensity": 0, "raman_active": false, "kinetic_energy": "Co 41%, O 40%, As 18%"}, {"frequency_cm-1": 154, "symmetry": "Ag", "relative_intensity": null, "raman_active": true, "kinetic_energy": "Co 59%, As 26%, O 15%"}, {"frequency_cm-1": 157, "symmetry": "Au", "relative_intensity": 2, "raman_active": false, "kinetic_energy": "Co 49%, As 33%, O 18%"}, {"frequency_cm-1": 158, "symmetry": "Ag", "relative_intensity": null, "raman_active": true, "kinetic_energy": "Co 56%, As 23%, O 22%"}, {"frequency_cm-1": 167, "symmetry": "Ag", "relative_intensity": null, "raman_active": true, "kinetic_energy": "Co 41%, As 35%, O 25%"}, {"frequency_cm-1": 168, "symmetry": "Au", "relative_intensity": 1, "raman_active": false, "kinetic_energy": "As 40%, O 31%, Co 29%"}, {"frequency_cm-1": 170, "symmetry": "Au", "relative_intensity": 2, "raman_active": false, "kinetic_energy": "As 40%, Co 31%, O 29%"}, {"frequency_cm-1": 176, "symmetry": "Ag", "relative_intensity": null, "raman_active": true, "kinetic_energy": "Co 45%, O 32%, As 23%"}, {"frequency_cm-1": 179, "symmetry": "Au", "relative_intensity": 3, "raman_active": false, "kinetic_energy": "Co 49%, O 27%, As 25%"}, {"frequency_cm-1": 180, "symmetry": "Ag", "relative_intensity": null, "raman_active": true, "kinetic_energy": "As 39%, Co 31%, O 30%"}, {"frequency_cm-1": 186, "symmetry": "Au", "relative_intensity": 4, "raman_active": false, "kinetic_energy": "Co 40%, O 37%, As 23%"}, {"frequency_cm-1": 187, "symmetry": "Ag", "relative_intensity": null, "raman_active": true, "kinetic_energy": "As 43%, Co 33%, O 24%"}, {"frequency_cm-1": 203, "symmetry": "Ag", "relative_intensity": null, "raman_active": true, "kinetic_energy": "O 50%, Co 32%, As 18%"}, {"frequency_cm-1": 207, "symmetry": "Au", "relative_intensity": 7, "raman_active": false, "kinetic_energy": "O 49%, Co 32%, As 19%"}, {"frequency_cm-1": 208, "symmetry": "Au", "relative_intensity": 8, "raman_active": false, "kinetic_energy": "O 69%, As 18%"}, {"frequency_cm-1": 210, "symmetry": "Ag", "relative_intensity": null, "raman_active": true, "kinetic_energy": "O 39%, Co 37%, As 23%"}, {"frequency_cm-1": 227, "symmetry": "Ag", "relative_intensity": null, "raman_active": true, "kinetic_energy": "O 52%, As 26%, Co 22%", "motion": "bends As₃O₇ groups"}, {"frequency_cm-1": 229, "symmetry": "Au", "relative_intensity": 4, "raman_active": false, "kinetic_energy": "O 39%, Co 31%, As 31%"}, {"frequency_cm-1": 237, "symmetry": "Au", "relative_intensity": 3, "raman_active": false, "kinetic_energy": "O 44%, As 41%, Co 16%", "motion": "bends As₃O₇ groups"}, {"frequency_cm-1": 238, "symmetry": "Ag", "relative_intensity": null, "raman_active": true, "kinetic_energy": "O 48%, Co 32%, As 20%"}, {"frequency_cm-1": 246, "symmetry": "Ag", "relative_intensity": null, "raman_active": true, "kinetic_energy": "Co 57%, As 24%, O 19%"}, {"frequency_cm-1": 255, "symmetry": "Au", "relative_intensity": 0, "raman_active": false, "kinetic_energy": "Co 36%, As 33%, O 31%"}, {"frequency_cm-1": 257, "symmetry": "Ag", "relative_intensity": null, "raman_active": true, "kinetic_energy": "O 39%, Co 33%, As 28%"}, {"frequency_cm-1": 258, "symmetry": "Au", "relative_intensity": 7, "raman_active": false, "kinetic_energy": "Co 41%, O 39%, As 20%"}, {"frequency_cm-1": 260, "symmetry": "Au", "relative_intensity": 4, "raman_active": false, "kinetic_energy": "Co 53%, O 25%, As 23%"}, {"frequency_cm-1": 270, "symmetry": "Au", "relative_intensity": 4, "raman_active": false, "kinetic_energy": "Co 46%, O 29%, As 25%"}, {"frequency_cm-1": 271, "symmetry": "Ag", "relative_intensity": null, "raman_active": true, "kinetic_energy": "O 41%, Co 35%, As 24%"}, {"frequency_cm-1": 272, "symmetry": "Au", "relative_intensity": 5, "raman_active": false, "kinetic_energy": "Co 50%, As 25%, O 25%"}, {"frequency_cm-1": 280, "symmetry": "Au", "relative_intensity": 2, "raman_active": false, "kinetic_energy": "O 50%, As 26%, Co 25%", "motion": "bends As₃O₇ groups"}, {"frequency_cm-1": 282, "symmetry": "Ag", "relative_intensity": null, "raman_active": true, "kinetic_energy": "O 44%, As 28%, Co 28%", "motion": "bends As₃O₇ groups"}, {"frequency_cm-1": 286, "symmetry": "Ag", "relative_intensity": null, "raman_active": true, "kinetic_energy": "Co 59%, As 28%"}, {"frequency_cm-1": 289, "symmetry": "Ag", "relative_intensity": null, "raman_active": true, "kinetic_energy": "O 72%, Co 17%", "motion": "bends As₃O₇ groups"}, {"frequency_cm-1": 295, "symmetry": "Au", "relative_intensity": 1, "raman_active": false, "kinetic_energy": "O 41%, Co 38%, As 21%"}, {"frequency_cm-1": 300, "symmetry": "Ag", "relative_intensity": null, "raman_active": true, "kinetic_energy": "O 45%, Co 31%, As 24%", "motion": "stretches Co–O"}, {"frequency_cm-1": 308, "symmetry": "Au", "relative_intensity": 5, "raman_active": false, "kinetic_energy": "O 41%, Co 35%, As 24%"}, {"frequency_cm-1": 317, "symmetry": "Ag", "relative_intensity": null, "raman_active": true, "kinetic_energy": "Co 41%, O 37%, As 22%"}, {"frequency_cm-1": 324, "symmetry": "Ag", "relative_intensity": null, "raman_active": true, "kinetic_energy": "O 71%", "motion": "bends As₃O₇ groups"}, {"frequency_cm-1": 327, "symmetry": "Au", "relative_intensity": 0, "raman_active": false, "kinetic_energy": "O 82%", "motion": "bends As₃O₇ groups"}, {"frequency_cm-1": 339, "symmetry": "Ag", "relative_intensity": null, "raman_active": true, "kinetic_energy": "O 85%", "motion": "bends As₃O₇ groups"}, {"frequency_cm-1": 354, "symmetry": "Au", "relative_intensity": 4, "raman_active": false, "kinetic_energy": "O 72%, As 19%", "motion": "bends As₃O₇ groups"}, {"frequency_cm-1": 364, "symmetry": "Au", "relative_intensity": 11, "raman_active": false, "kinetic_energy": "O 76%", "motion": "stretches Co–O"}, {"frequency_cm-1": 369, "symmetry": "Ag", "relative_intensity": null, "raman_active": true, "kinetic_energy": "O 80%", "motion": "stretches Co–O"}, {"frequency_cm-1": 375, "symmetry": "Au", "relative_intensity": 26, "raman_active": false, "kinetic_energy": "O 76%", "motion": "bends As₃O₇ groups"}, {"frequency_cm-1": 385, "symmetry": "Ag", "relative_intensity": null, "raman_active": true, "kinetic_energy": "O 85%", "motion": "bends As₃O₇ groups"}, {"frequency_cm-1": 387, "symmetry": "Au", "relative_intensity": 3, "raman_active": false, "kinetic_energy": "O 88%", "motion": "stretches Co–O"}, {"frequency_cm-1": 396, "symmetry": "Ag", "relative_intensity": null, "raman_active": true, "kinetic_energy": "O 86%", "motion": "stretches Co–O"}, {"frequency_cm-1": 402, "symmetry": "Au", "relative_intensity": 9, "raman_active": false, "kinetic_energy": "O 83%", "motion": "bends As₃O₇ groups"}, {"frequency_cm-1": 405, "symmetry": "Ag", "relative_intensity": null, "raman_active": true, "kinetic_energy": "O 83%", "motion": "bends As₃O₇ groups"}, {"frequency_cm-1": 425, "symmetry": "Au", "relative_intensity": 21, "raman_active": false, "kinetic_energy": "O 75%, As 17%", "motion": "bends As₃O₇ groups"}, {"frequency_cm-1": 433, "symmetry": "Ag", "relative_intensity": null, "raman_active": true, "kinetic_energy": "O 74%, As 16%", "motion": "bends As₃O₇ groups"}, {"frequency_cm-1": 435, "symmetry": "Ag", "relative_intensity": null, "raman_active": true, "kinetic_energy": "O 88%", "motion": "stretches As–O"}, {"frequency_cm-1": 448, "symmetry": "Au", "relative_intensity": 28, "raman_active": false, "kinetic_energy": "O 83%", "motion": "stretches Co–O"}, {"frequency_cm-1": 456, "symmetry": "Ag", "relative_intensity": null, "raman_active": true, "kinetic_energy": "O 75%, As 21%", "motion": "stretches Co–O"}, {"frequency_cm-1": 461, "symmetry": "Au", "relative_intensity": 1, "raman_active": false, "kinetic_energy": "O 80%, As 18%", "motion": "stretches As–O"}, {"frequency_cm-1": 462, "symmetry": "Ag", "relative_intensity": null, "raman_active": true, "kinetic_energy": "O 90%", "motion": "bends AsO₃ groups"}, {"frequency_cm-1": 465, "symmetry": "Ag", "relative_intensity": null, "raman_active": true, "kinetic_energy": "O 79%", "motion": "bends As₃O₇ groups"}, {"frequency_cm-1": 468, "symmetry": "Au", "relative_intensity": 8, "raman_active": false, "kinetic_energy": "O 87%", "motion": "bends As₃O₇ groups"}, {"frequency_cm-1": 489, "symmetry": "Au", "relative_intensity": 16, "raman_active": false, "kinetic_energy": "O 88%", "motion": "stretches As–O"}, {"frequency_cm-1": 490, "symmetry": "Ag", "relative_intensity": null, "raman_active": true, "kinetic_energy": "O 91%", "motion": "bends AsO₃ groups"}, {"frequency_cm-1": 509, "symmetry": "Au", "relative_intensity": 16, "raman_active": false, "kinetic_energy": "O 84%", "motion": "bends As₃O₇ groups"}, {"frequency_cm-1": 516, "symmetry": "Ag", "relative_intensity": null, "raman_active": true, "kinetic_energy": "O 89%", "motion": "stretches Co–O"}, {"frequency_cm-1": 516, "symmetry": "Au", "relative_intensity": 30, "raman_active": false, "kinetic_energy": "O 91%", "motion": "stretches Co–O"}, {"frequency_cm-1": 536, "symmetry": "Au", "relative_intensity": 4, "raman_active": false, "kinetic_energy": "O 88%", "motion": "bends As₃O₇ groups"}, {"frequency_cm-1": 536, "symmetry": "Ag", "relative_intensity": null, "raman_active": true, "kinetic_energy": "O 88%", "motion": "stretches As–O antisymmetrically"}, {"frequency_cm-1": 558, "symmetry": "Au", "relative_intensity": 100, "raman_active": false, "kinetic_energy": "O 86%", "motion": "stretches As–O antisymmetrically"}, {"frequency_cm-1": 568, "symmetry": "Ag", "relative_intensity": null, "raman_active": true, "kinetic_energy": "O 87%", "motion": "stretches As–O antisymmetrically"}, {"frequency_cm-1": 576, "symmetry": "Au", "relative_intensity": 11, "raman_active": false, "kinetic_energy": "O 89%", "motion": "stretches As–O antisymmetrically"}, {"frequency_cm-1": 598, "symmetry": "Ag", "relative_intensity": null, "raman_active": true, "kinetic_energy": "O 90%", "motion": "stretches As–O antisymmetrically"}, {"frequency_cm-1": 608, "symmetry": "Au", "relative_intensity": 48, "raman_active": false, "kinetic_energy": "O 86%", "motion": "stretches As–O"}, {"frequency_cm-1": 616, "symmetry": "Ag", "relative_intensity": null, "raman_active": true, "kinetic_energy": "O 89%", "motion": "stretches As–O antisymmetrically"}, {"frequency_cm-1": 625, "symmetry": "Au", "relative_intensity": 22, "raman_active": false, "kinetic_energy": "O 89%", "motion": "stretches As–O antisymmetrically"}, {"frequency_cm-1": 626, "symmetry": "Au", "relative_intensity": 44, "raman_active": false, "kinetic_energy": "O 88%", "motion": "stretches As–O antisymmetrically"}, {"frequency_cm-1": 632, "symmetry": "Ag", "relative_intensity": null, "raman_active": true, "kinetic_energy": "O 90%", "motion": "stretches As–O"}, {"frequency_cm-1": 646, "symmetry": "Ag", "relative_intensity": null, "raman_active": true, "kinetic_energy": "O 89%", "motion": "stretches As–O antisymmetrically"}, {"frequency_cm-1": 674, "symmetry": "Au", "relative_intensity": 43, "raman_active": false, "kinetic_energy": "O 88%", "motion": "stretches As–O antisymmetrically"}, {"frequency_cm-1": 680, "symmetry": "Ag", "relative_intensity": null, "raman_active": true, "kinetic_energy": "O 88%", "motion": "stretches As–O antisymmetrically"}, {"frequency_cm-1": 708, "symmetry": "Au", "relative_intensity": 20, "raman_active": false, "kinetic_energy": "O 91%", "motion": "stretches As–O"}, {"frequency_cm-1": 715, "symmetry": "Ag", "relative_intensity": null, "raman_active": true, "kinetic_energy": "O 89%", "motion": "stretches As–O"}, {"frequency_cm-1": 722, "symmetry": "Au", "relative_intensity": 19, "raman_active": false, "kinetic_energy": "O 90%", "motion": "stretches As–O symmetrically"}, {"frequency_cm-1": 759, "symmetry": "Ag", "relative_intensity": null, "raman_active": true, "kinetic_energy": "O 90%", "motion": "stretches As–O"}, {"frequency_cm-1": 765, "symmetry": "Ag", "relative_intensity": null, "raman_active": true, "kinetic_energy": "O 91%", "motion": "stretches As–O"}, {"frequency_cm-1": 768, "symmetry": "Au", "relative_intensity": 35, "raman_active": false, "kinetic_energy": "O 91%", "motion": "stretches As–O"}, {"frequency_cm-1": 791, "symmetry": "Ag", "relative_intensity": null, "raman_active": true, "kinetic_energy": "O 91%", "motion": "stretches As–O symmetrically"}, {"frequency_cm-1": 792, "symmetry": "Au", "relative_intensity": 14, "raman_active": false, "kinetic_energy": "O 91%", "motion": "stretches As–O"}]}, "ground_state": {"method": "r²SCAN+U", "program": "dft", "energy_above_hull_meV_per_atom": 0, "magnetic_order": "ferrimagnetic", "kind_of_order_is_decided_in_this_method": false}, "notes_on_the_results": {"notes": ["The Born charges, as means over directions and each element's atoms, are 2.24 for Co, 2.66 for As and −1.96 for O. A line's dipole needn't follow from the mean Born charges, since their principal values run from 1.58 to 2.71 for Co, from 1.70 to 3.45 for As and from −4.06 to −0.83 for O.", "The remaining notes are on the crystal's structure and ground state.", "The magnetic order is undecided, since the lowest states are too close to rank with confidence.", "The gap depends on the order: in r²SCAN+U and on the same k-points, another state, with opposed spins and no net moment, has a gap that is 0.12 eV wider."]}, "run_times": {"this_property": ["r²SCAN+U finite-difference Γ-point phonons with their ground state (36 atoms, 36 k-points, spin-polarised): 2.6 h on 16 vCPUs (Intel Xeon).", "r²SCAN+U single point with Berry-phase polarisation, 109 runs (36 atoms, 80 k-points, spin-polarised): 86 s to 7.6 min each on 16 vCPUs, summing to 6.0 h.", "HSE06 single point (36 atoms, 12 k-points, spin-polarised): 19 min on 16 vCPUs (AMD EPYC).", "HSE06 DFPT permittivity and Born charges with their ground state (36 atoms, 12 k-points, further k-points of its own for the field's response, spin-polarised): 33 min on 32 vCPUs (Intel Xeon).", "Together these used 161 vCPU-hours."]}}